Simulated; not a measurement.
{"material": "monolayer MoSSe (Se side down) on ZrSiS", "family": "contacts to monolayer semiconductors", "design": {"channel": "Se-down-MoSSe", "contact": "ZrSiS", "face": null}, "system": "monolayer MoSSe (Se side down) on ZrSiS", "channel": "MoSSe (Se side down)", "contact": "ZrSiS", "contact_structure": "ZrSiS type", "contact_face": "(001)", "method": "One unstrained sheet on a slab of the contact, relaxed in r²SCAN+rVV10 by our DFT code, with 0.1 eV of Gaussian smearing, from a structure that the learned potential PET-MAD had chosen and relaxed. The free sheet's HSE06 band edges, with spin–orbit shifts from r²SCAN in VASP, are placed by the electrostatic potential at the sheet's innermost atoms. The values are the cells' weighted mean.", "check_against_measurements": {"summary": "Against published spectra of 18 monolayers on clean conductors (such as those of Bruix et al.), hole barriers were 0.20 eV off (root mean square, and 0.64 at worst), and the change from one channel to another 0.13 eV off, while three monolayer transistors' electron barriers (Xing et al. and Liu et al.) were 0.16 to 0.63 eV under the calculated ones. The change from one contact to another is much less sure: in those spectra it was 0.23 eV off, no better than predicting no change (0.20), and in devices, mostly of thicker flakes that were calculated as one sheet, it was 0.34 eV off against 0.42, a gain that rests on one laboratory's series, with only 5 of 14 large calculated changes measured at half their size or more. One more measured contact gave no result, as its relaxation didn't settle. A later comparison, with one spectrum each of MoSSe, WSSe, PtTe₂, phosphorene, arsenene and PbI₂ (such as that of Sakano et al.), was worse: their hole barriers were 0.38 eV off (0.73 for phosphorene), and a change of channel 0.41 eV, against 0.73 for predicting none. Beyond those, only the dichalcogenides of Mo and W, PtSe₂, InSe and GaSe were compared. The other properties, the metallic compounds and most of the other contacts weren't.", "properties": {"electron barrier": {"bar": "missed, with an error of 0.23 eV in a change of contact in spectra, against 0.20 for predicting no change, though it met the bar in devices and, over all the spectra, for a change of channel", "least_change_taken_as_resolved": "0.45 eV"}, "hole barrier": {"bar": "missed, with an error of 0.23 eV in a change of contact in spectra, against 0.20 for predicting no change, though it met the bar in devices and, over all the spectra, for a change of channel", "least_change_taken_as_resolved": "0.45 eV"}}, "failed": {"a barrier's change between two contacts, against spectra": "an error in a change of 0.23 eV, against a bar of 0.40 and 0.20 for predicting no change, though it beat that against devices"}}, "limits": "This is an ideal, clean and static contact to an undoped sheet, unlike a metal that is evaporated straight onto one. The free sheet's edges are moved rigidly, which leaves out the contact's screening of the gap and the mixing of their states. Barriers read from transistors can be far lower. Only pure Fe, Co and Ni have spin, and no charge density wave is looked for, though a contact's free top layer can relax into one. The sheet can shift one thin slab's work function by up to about 0.3 eV.", "notes": ["its edges are moved with the potential at its middle, so once carriers enter a band that lies on one side, the barriers can be off by about 0.3 eV"], "definitions": "The electron barrier is the sheet's conduction edge less the Fermi level, and the hole barrier the Fermi level less its valence edge. The spacing is between the two facing planes of atoms. The work of separation parts the two without letting either relax.", "free_sheet": {"structure": "Janus 2H", "lattice_A": [3.237, 3.237], "ionisation_energy_eV": 5.588, "electron_affinity_eV": 3.641}, "values": {"electron_barrier_eV": 1.255, "hole_barrier_eV": 0.692, "work_function_of_slab_underside_eV": 4.866, "vacuum_level_change_on_adding_sheet_eV": 0.775, "rigid_work_of_separation_J_per_m2": 0.297, "spacing_between_outer_planes_A": 3.376}, "cells": [{"contact_thickness": "2 layers", "contact_strains": [0.0413, 0.0082], "area_A2": 145.16, "weight": 1, "values": {"electron_barrier_eV": 1.255, "hole_barrier_eV": 0.692, "work_function_of_slab_underside_eV": 4.866, "vacuum_level_change_on_adding_sheet_eV": 0.775, "rigid_work_of_separation_J_per_m2": 0.297, "spacing_between_outer_planes_A": 3.376}, "largest_force_eV_per_A": 0.024, "structure_from_learned_potential": {"cell_A": [[-3.237, 11.212, 0.0], [-12.947, 0.0, 0.0], [0.0, 0.0, 34.93]], "symbols": ["Mo", "S", "Se", "Mo", "S", "Se", "Mo", "S", "Se", "Mo", "S", "Se", "Mo", "S", "Se", "Mo", "S", "Se", "Mo", "S", "Se", "Mo", "S", "Se", "Mo", "S", "Se", "Mo", "S", "Se", "Mo", "S", "Se", "Mo", "S", "Se", "Mo", "S", "Se", "Mo", "S", "Se", "Mo", "S", "Se", "Mo", "S", "Se", "S", "S", "S", "S", "S", "S", "S", "S", "S", "S", "S", "Zr", "Zr", "Zr", "Zr", "Zr", "Zr", "Zr", "Zr", "Zr", "Zr", "Zr", "Si", "Si", "Si", "Si", "Si", "Si", "Si", "Si", "Si", "Si", "Si", "Si", "Si", "Si", "Si", "Si", "Si", "Si", "Si", "Si", "Si", "Si", "Zr", "Zr", "Zr", "Zr", "Zr", "Zr", "Zr", "Zr", "Zr", "Zr", "Zr", "S", "S", "S", "S", "S", "S", "S", "S", "S", "S", "S", "S", "S", "S", "S", "S", "S", "S", "S", "S", "S", "S", "Zr", "Zr", "Zr", "Zr", "Zr", "Zr", "Zr", "Zr", "Zr", "Zr", "Zr", "Si", "Si", "Si", "Si", "Si", "Si", "Si", "Si", "Si", "Si", "Si", "Si", "Si", "Si", "Si", "Si", "Si", "Si", "Si", "Si", "Si", "Si", "Zr", "Zr", "Zr", "Zr", "Zr", "Zr", "Zr", "Zr", "Zr", "Zr", "Zr", "S", "S", "S", "S", "S", "S", "S", "S", "S", "S", "S"], "positions_A": [[-16.668, 6.898, 26.357], [-16.671, 8.764, 27.888], [-16.666, 8.77, 24.67], [-18.286, 9.702, 26.362], [-18.285, 11.569, 27.891], [-18.292, 11.572, 24.674], [-19.905, 12.505, 26.37], [-19.899, 14.374, 27.896], [-19.915, 14.374, 24.683], [-21.524, 15.307, 26.379], [-21.512, 17.178, 27.903], [-21.537, 17.174, 24.692], [-13.432, 6.9, 26.376], [-13.445, 8.766, 27.908], [-13.415, 8.776, 24.702], [-15.052, 9.703, 26.367], [-15.062, 11.568, 27.9], [-15.035, 11.577, 24.691], [-16.67, 12.505, 26.361], [-16.679, 14.37, 27.894], [-16.656, 14.378, 24.683], [-18.288, 15.308, 26.358], [-18.294, 17.173, 27.89], [-18.278, 17.179, 24.676], [-10.194, 6.9, 26.4], [-10.197, 8.768, 27.93], [-10.194, 8.766, 24.719], [-11.812, 9.704, 26.398], [-11.821, 11.573, 27.927], [-11.81, 11.573, 24.715], [-13.433, 12.508, 26.389], [-13.441, 14.375, 27.92], [-13.426, 14.381, 24.708], [-15.051, 15.311, 26.382], [-15.061, 17.176, 27.915], [-15.037, 17.186, 24.706], [-6.958, 6.897, 26.39], [-6.945, 8.77, 27.912], [-6.973, 8.761, 24.706], [-8.577, 9.7, 26.399], [-8.566, 11.575, 27.919], [-8.588, 11.561, 24.712], [-10.196, 12.503, 26.4], [-10.188, 14.377, 27.922], [-10.201, 14.364, 24.714], [-11.814, 15.306, 26.399], [-11.81, 17.177, 27.927], [-11.815, 17.171, 24.718], [-6.173, 9.173, 21.125], [-4.114, 6.111, 21.13], [-2.057, 3.051, 21.133], [0.0, -0.007, 21.13], [-11.178, 10.186, 21.132], [-9.121, 7.138, 21.131], [-7.062, 4.085, 21.128], [-4.999, 1.025, 21.123], [-14.124, 8.144, 21.126], [-12.061, 5.081, 21.125], [-9.998, 2.025, 21.128], [-6.616, 6.624, 20.195], [-4.556, 3.565, 20.199], [-2.496, 0.506, 20.201], [-3.673, 8.661, 20.202], [-11.617, 7.641, 20.193], [-9.558, 4.584, 20.196], [-7.499, 1.526, 20.195], [-8.677, 9.681, 20.192], [-1.613, 5.603, 20.201], [-12.499, 2.544, 20.199], [-13.677, 10.699, 20.193], [-5.146, 7.644, 18.048], [-3.087, 4.586, 18.049], [-1.027, 1.528, 18.049], [-15.151, 9.682, 18.048], [-10.149, 8.663, 18.046], [-8.09, 5.606, 18.047], [-6.03, 2.548, 18.047], [-7.206, 10.702, 18.047], [-13.092, 6.624, 18.048], [-11.032, 3.566, 18.048], [-8.972, 0.508, 18.047], [-7.65, 8.152, 18.056], [-5.59, 5.094, 18.056], [-3.53, 2.036, 18.056], [-4.707, 10.19, 18.056], [-12.652, 9.17, 18.056], [-10.592, 6.112, 18.056], [-8.532, 3.055, 18.056], [-9.71, 11.209, 18.056], [-2.648, 7.132, 18.057], [-13.535, 4.073, 18.057], [-11.475, 1.016, 18.056], [-6.179, 9.174, 15.895], [-4.119, 6.116, 15.895], [-2.06, 3.058, 15.895], [0.0, 0.0, 15.895], [-11.181, 10.193, 15.895], [-9.122, 7.135, 15.895], [-7.062, 4.077, 15.895], [-5.002, 1.019, 15.895], [-14.124, 8.154, 15.895], [-12.064, 5.096, 15.895], [-10.004, 2.039, 15.895], [-6.62, 6.625, 15.038], [-4.561, 3.568, 15.038], [-2.501, 0.51, 15.038], [-3.678, 8.664, 15.038], [-11.622, 7.645, 15.038], [-9.563, 4.587, 15.038], [-7.503, 1.529, 15.038], [-8.68, 9.683, 15.038], [-1.618, 5.606, 15.038], [-12.505, 2.548, 15.038], [-13.682, 10.702, 15.038], [-6.179, 9.174, 13.086], [-4.119, 6.116, 13.086], [-2.06, 3.058, 13.086], [0.0, 0.0, 13.086], [-11.181, 10.193, 13.086], [-9.122, 7.135, 13.086], [-7.062, 4.077, 13.086], [-5.002, 1.019, 13.086], [-14.124, 8.154, 13.086], [-12.064, 5.096, 13.086], [-10.004, 2.039, 13.086], [-6.62, 6.625, 12.229], [-4.561, 3.568, 12.229], [-2.501, 0.51, 12.229], [-3.678, 8.664, 12.229], [-11.622, 7.645, 12.229], [-9.563, 4.587, 12.229], [-7.503, 1.529, 12.229], [-8.68, 9.683, 12.229], [-1.618, 5.606, 12.229], [-12.505, 2.548, 12.229], [-13.682, 10.702, 12.229], [-5.149, 7.645, 10.071], [-3.09, 4.587, 10.071], [-1.03, 1.529, 10.071], [-15.153, 9.683, 10.071], [-10.151, 8.664, 10.071], [-8.092, 5.606, 10.071], [-6.032, 2.548, 10.071], [-7.209, 10.702, 10.071], [-13.094, 6.625, 10.071], [-11.034, 3.568, 10.071], [-8.974, 0.51, 10.071], [-7.65, 8.154, 10.071], [-5.591, 5.096, 10.071], [-3.531, 2.039, 10.071], [-4.708, 10.193, 10.071], [-12.652, 9.174, 10.071], [-10.593, 6.116, 10.071], [-8.533, 3.058, 10.071], [-9.71, 11.212, 10.071], [-2.648, 7.135, 10.071], [-13.535, 4.077, 10.071], [-11.475, 1.019, 10.071], [-6.179, 9.174, 7.917], [-4.119, 6.116, 7.917], [-2.06, 3.058, 7.917], [0.0, 0.0, 7.917], [-11.181, 10.193, 7.917], [-9.122, 7.135, 7.917], [-7.062, 4.077, 7.917], [-5.002, 1.019, 7.917], [-14.124, 8.154, 7.917], [-12.064, 5.096, 7.917], [-10.004, 2.039, 7.917], [-6.62, 6.625, 7.0], [-4.561, 3.568, 7.0], [-2.501, 0.51, 7.0], [-3.678, 8.664, 7.0], [-11.622, 7.645, 7.0], [-9.563, 4.587, 7.0], [-7.503, 1.529, 7.0], [-8.68, 9.683, 7.0], [-1.618, 5.606, 7.0], [-12.505, 2.548, 7.0], [-13.682, 10.702, 7.0]]}, "structure_after_dft": {"cell_A": [[-3.237, 11.212, 0.0], [-12.947, 0.0, 0.0], [0.0, 0.0, 34.93]], "symbols": ["Mo", "S", "Se", "Mo", "S", "Se", "Mo", "S", "Se", "Mo", "S", "Se", "Mo", "S", "Se", "Mo", "S", "Se", "Mo", "S", "Se", "Mo", "S", "Se", "Mo", "S", "Se", "Mo", "S", "Se", "Mo", "S", "Se", "Mo", "S", "Se", "Mo", "S", "Se", "Mo", "S", "Se", "Mo", "S", "Se", "Mo", "S", "Se", "S", "S", "S", "S", "S", "S", "S", "S", "S", "S", "S", "Zr", "Zr", "Zr", "Zr", "Zr", "Zr", "Zr", "Zr", "Zr", "Zr", "Zr", "Si", "Si", "Si", "Si", "Si", "Si", "Si", "Si", "Si", "Si", "Si", "Si", "Si", "Si", "Si", "Si", "Si", "Si", "Si", "Si", "Si", "Si", "Zr", "Zr", "Zr", "Zr", "Zr", "Zr", "Zr", "Zr", "Zr", "Zr", "Zr", "S", "S", "S", "S", "S", "S", "S", "S", "S", "S", "S", "S", "S", "S", "S", "S", "S", "S", "S", "S", "S", "S", "Zr", "Zr", "Zr", "Zr", "Zr", "Zr", "Zr", "Zr", "Zr", "Zr", "Zr", "Si", "Si", "Si", "Si", "Si", "Si", "Si", "Si", "Si", "Si", "Si", "Si", "Si", "Si", "Si", "Si", "Si", "Si", "Si", "Si", "Si", "Si", "Zr", "Zr", "Zr", "Zr", "Zr", "Zr", "Zr", "Zr", "Zr", "Zr", "Zr", "S", "S", "S", "S", "S", "S", "S", "S", "S", "S", "S"], "positions_A": [[-16.666, 6.9, 26.206], [-16.666, 8.766, 27.731], [-16.666, 8.772, 24.509], [-18.285, 9.703, 26.214], [-18.276, 11.572, 27.735], [-18.296, 11.574, 24.515], [-19.904, 12.507, 26.228], [-19.887, 14.378, 27.746], [-19.924, 14.375, 24.528], [-21.522, 15.309, 26.245], [-21.5, 17.183, 27.76], [-21.548, 17.174, 24.548], [-13.431, 6.907, 26.232], [-13.448, 8.77, 27.763], [-13.405, 8.785, 24.552], [-15.048, 9.707, 26.22], [-15.065, 11.57, 27.75], [-15.022, 11.583, 24.537], [-16.665, 12.508, 26.209], [-16.68, 14.371, 27.739], [-16.645, 14.382, 24.522], [-18.283, 15.309, 26.204], [-18.292, 17.173, 27.732], [-18.273, 17.183, 24.512], [-10.191, 6.904, 26.272], [-10.197, 8.772, 27.797], [-10.19, 8.769, 24.579], [-11.81, 9.708, 26.266], [-11.822, 11.576, 27.792], [-11.805, 11.58, 24.576], [-13.431, 12.514, 26.256], [-13.444, 14.38, 27.784], [-13.418, 14.39, 24.57], [-15.05, 15.316, 26.244], [-15.065, 17.181, 27.774], [-15.03, 17.196, 24.564], [-6.957, 6.899, 26.263], [-6.934, 8.775, 27.776], [-6.983, 8.758, 24.566], [-8.575, 9.7, 26.275], [-8.555, 11.578, 27.787], [-8.595, 11.556, 24.579], [-10.191, 12.504, 26.279], [-10.18, 14.38, 27.794], [-10.204, 14.359, 24.582], [-11.809, 15.309, 26.277], [-11.807, 17.181, 27.797], [-11.814, 17.168, 24.582], [-6.174, 9.182, 21.17], [-4.114, 6.119, 21.176], [-2.061, 3.06, 21.179], [-0.005, -0.002, 21.175], [-11.181, 10.186, 21.184], [-9.126, 7.146, 21.182], [-7.066, 4.097, 21.175], [-5.001, 1.036, 21.168], [-14.127, 8.142, 21.169], [-12.063, 5.074, 21.171], [-10.001, 2.018, 21.178], [-6.622, 6.629, 20.248], [-4.561, 3.572, 20.25], [-2.501, 0.512, 20.254], [-3.678, 8.663, 20.255], [-11.622, 7.643, 20.249], [-9.563, 4.586, 20.249], [-7.505, 1.528, 20.248], [-8.682, 9.684, 20.247], [-1.619, 5.602, 20.253], [-12.506, 2.544, 20.25], [-13.682, 10.7, 20.249], [-5.149, 7.646, 18.1], [-3.089, 4.587, 18.1], [-1.031, 1.528, 18.1], [-15.154, 9.682, 18.1], [-10.152, 8.664, 18.1], [-8.093, 5.607, 18.1], [-6.033, 2.55, 18.1], [-7.209, 10.704, 18.1], [-13.094, 6.623, 18.1], [-11.034, 3.565, 18.1], [-8.974, 0.508, 18.1], [-7.65, 8.156, 18.107], [-5.59, 5.098, 18.107], [-3.53, 2.04, 18.108], [-4.708, 10.193, 18.108], [-12.653, 9.172, 18.108], [-10.593, 6.115, 18.108], [-8.533, 3.058, 18.108], [-9.71, 11.213, 18.108], [-2.648, 7.134, 18.108], [-13.536, 4.076, 18.107], [-11.476, 1.018, 18.108], [-6.179, 9.174, 15.932], [-4.119, 6.116, 15.932], [-2.06, 3.058, 15.932], [0.0, 0.0, 15.932], [-11.181, 10.193, 15.932], [-9.122, 7.135, 15.932], [-7.062, 4.077, 15.932], [-5.002, 1.019, 15.932], [-14.124, 8.154, 15.932], [-12.064, 5.096, 15.932], [-10.004, 2.039, 15.932], [-6.62, 6.625, 15.092], [-4.561, 3.568, 15.092], [-2.501, 0.51, 15.092], [-3.678, 8.664, 15.092], [-11.622, 7.645, 15.092], [-9.563, 4.587, 15.092], [-7.503, 1.529, 15.092], [-8.68, 9.683, 15.092], [-1.618, 5.606, 15.092], [-12.505, 2.548, 15.092], [-13.682, 10.702, 15.092], [-6.179, 9.174, 13.139], [-4.119, 6.116, 13.139], [-2.06, 3.058, 13.139], [0.0, 0.0, 13.139], [-11.181, 10.193, 13.139], [-9.122, 7.135, 13.139], [-7.062, 4.077, 13.139], [-5.002, 1.019, 13.139], [-14.124, 8.154, 13.139], [-12.064, 5.096, 13.139], [-10.004, 2.039, 13.139], [-6.62, 6.625, 12.299], [-4.561, 3.568, 12.299], [-2.501, 0.51, 12.299], [-3.678, 8.664, 12.299], [-11.622, 7.645, 12.299], [-9.563, 4.587, 12.299], [-7.503, 1.529, 12.299], [-8.68, 9.683, 12.299], [-1.618, 5.606, 12.299], [-12.505, 2.548, 12.299], [-13.682, 10.702, 12.299], [-5.149, 7.645, 10.127], [-3.09, 4.587, 10.127], [-1.03, 1.529, 10.127], [-15.153, 9.683, 10.127], [-10.151, 8.664, 10.127], [-8.092, 5.606, 10.127], [-6.032, 2.548, 10.127], [-7.209, 10.702, 10.127], [-13.094, 6.625, 10.127], [-11.034, 3.568, 10.127], [-8.974, 0.51, 10.127], [-7.65, 8.154, 10.127], [-5.591, 5.096, 10.127], [-3.531, 2.039, 10.127], [-4.708, 10.193, 10.127], [-12.652, 9.174, 10.127], [-10.593, 6.116, 10.127], [-8.533, 3.058, 10.127], [-9.71, 11.212, 10.127], [-2.648, 7.135, 10.127], [-13.535, 4.077, 10.127], [-11.475, 1.019, 10.127], [-6.179, 9.174, 7.981], [-4.119, 6.116, 7.981], [-2.06, 3.058, 7.981], [0.0, 0.0, 7.981], [-11.181, 10.193, 7.981], [-9.122, 7.135, 7.981], [-7.062, 4.077, 7.981], [-5.002, 1.019, 7.981], [-14.124, 8.154, 7.981], [-12.064, 5.096, 7.981], [-10.004, 2.039, 7.981], [-6.62, 6.625, 7.044], [-4.561, 3.568, 7.044], [-2.501, 0.51, 7.044], [-3.678, 8.664, 7.044], [-11.622, 7.645, 7.044], [-9.563, 4.587, 7.044], [-7.503, 1.529, 7.044], [-8.68, 9.683, 7.044], [-1.618, 5.606, 7.044], [-12.505, 2.548, 7.044], [-13.682, 10.702, 7.044]]}}], "notes_on_the_results": {"notes": ["the sheet is polar, so its ionisation energy and affinity are those of the side that faces the contact; on the free sheet's far side the vacuum level differs from that side's by +0.74 eV, in r²SCAN"]}, "run_times": ["starting structure from the learned potential PET-MAD (180 atoms): 89 s on 16 vCPUs (AMD EPYC).", "r²SCAN+rVV10 relaxation in our DFT code (180 atoms): 1,113 s on 60 vCPUs (Intel Xeon).", "r²SCAN+rVV10 single point in our DFT code (180 atoms): 228 s on 60 vCPUs (Intel Xeon).", "r²SCAN+rVV10 single points on the whole and its two parts in our DFT code (180 atoms): 345 s on 60 vCPUs (Intel Xeon)."]}